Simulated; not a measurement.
{"formula": "BaIr4S8", "space_group": "C2/m", "property": "lattice thermal conductivity", "of": {"temperature_K": 300}, "method": {"name": "harmonic phonons by finite displacements in r²SCAN", "program": "Our DFT code for the forces and phonopy 4.13 for the interpolation, with our own scripts for the force constants and sums", "known_error": "In our tests of r²SCAN, 11 of 136 crystals with a measured structure had an imaginary mode, and in 7 crystals whose lowest mode was at 20i to 73i cm⁻¹, VASP's lay within 9 cm⁻¹ of it."}, "notes": ["Wavevectors q are in the reciprocal axes of the conventional cell.", "The values leave out spin–orbit coupling.", "The remaining notes are on the crystal's structure and ground state.", "The gap in r²SCAN is typically 20 to 30% too narrow, by our tests."], "caution": "Some of these results are doubtful; see the notes after them.", "structure": {"cell": {"a": 15.326, "b": 3.638, "c": 11.002, "beta": 128.4}, "sites": [["Ba", "2a", 0, 0, 0], ["Ir", "4i", 0.1324, 0, 0.4658], ["Ir", "4i", 0.3357, 0, 0.1819], ["S", "4i", 0.0477, 0, 0.761], ["S", "4i", 0.2954, 0, 0.9309], ["S", "4i", 0.3341, 0, 0.6493], ["S", "4i", 0.3949, 0, 0.4291]], "relaxed_in": "r²SCAN", "starting_structure": "a calculated one from the Alexandria database"}, "values": {"conductivity_W_per_m_K": null}, "ground_state": {"method": "r²SCAN", "program": "our DFT code", "energy_above_hull_meV_per_atom": 0, "magnetic_order": "none"}, "notes_on_the_results": {"notes": ["No conductivity was calculated, since the Boltzmann equation needs every phonon to be real.", "There are imaginary modes at 2 of the 6 wavevectors that were calculated. The lowest calculated mode is 27i cm⁻¹ at q = (1/2, 1/2, 1/2). It has 99% of its kinetic energy on Ba. Ba moves furthest. So the crystal would distort at 0 K, unless zero-point motion prevents it. Heat can make such a structure stable, which harmonic phonons can't show."]}, "run_times": {"this_property": ["Our DFT code, r²SCAN single point, 29 runs (13 atoms, 96 k-points): 21 to 32 s each on 4 vCPUs, summing to 13 min.", "Our DFT code, r²SCAN single point, 84 runs (26 atoms, 48 k-points): 12 to 26 s each on 16 vCPUs (AMD EPYC), summing to 25 min.", "Our DFT code, r²SCAN DFPT permittivity and Born charges with their ground state (13 atoms, 96 k-points, further k-points of its own for the field's response): 31 s on 16 vCPUs (AMD EPYC).", "phonopy, phonon spectrum and thermal properties from given force constants (13 atoms): 5 s on 4 vCPUs (AMD EPYC).", "phonopy, phonon density of states from given force constants (13 atoms): 3 s on 4 vCPUs (AMD EPYC).", "Together these used 7.7 vCPU-hours."]}}